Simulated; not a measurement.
{"formula": "RbPb2YF8", "space_group": "Pmmm", "property": "spin–orbit splittings at the band edges", "method": {"name": "r²SCAN with spin–orbit coupling", "program": "dft", "known_error": "In our tests on 11 semiconductors with no atom heavier than tellurium, r²SCAN's split-off energies were typically 5% under the measured ones (in Carrier and Wei, arXiv:cond-mat/0403409), while its gaps are usually too narrow, and its spin splittings have had only one test against measurement (Sakano et al., arXiv:1205.3005)."}, "notes": ["The bands, and so the gap, were made self-consistent with spin–orbit coupling, with no atom moved.", "The crystal has an inversion, which with time reversal keeps every level twofold, so no band's spins are split.", "Coordinates of k are in the reciprocal axes of the conventional cell.", "The remaining notes are on the crystal's structure and ground state.", "The gap of a halide in r²SCAN is typically 25 to 35% too narrow, by our tests.", "With spin–orbit coupling a gap in r²SCAN is usually too narrow, so it needn't be nearer the real one than the gap without."], "values": {"r²SCAN_gap_without_the_coupling_eV": 4.8, "r²SCAN_gap_with_the_coupling_eV": 4.43, "valence_top_at": "zone-boundary point k = (0.5, 0.5, 0.5)", "conduction_bottom_at": "zone-boundary point k = (0, 0.5, 0)", "valence_spin_splitting_meV": 0, "valence_spin_splitting_coefficient_α_eV_Å": 0, "conduction_spin_splitting_meV": 0, "conduction_spin_splitting_coefficient_α_eV_Å": 0}, "structure": {"cell": {"a": 4.085, "b": 6.031, "c": 8.227}, "sites": [["Rb", "1a", 0, 0, 0], ["Pb", "2t", 0.5, 0.5, 0.2467], ["Y", "1c", 0, 0, 0.5], ["F", "2o", 0.5, 0.2878, 0], ["F", "2p", 0.5, 0.2025, 0.5], ["F", "4u", 0, 0.2428, 0.2913]], "relaxed_in": "r²SCAN", "starting_structure": "a calculated one from the Alexandria database"}, "ground_state": {"method": "r²SCAN", "program": "dft", "energy_above_hull_meV_per_atom": 38, "magnetic_order": "none"}, "notes_on_the_results": {"notes": ["Without the coupling, neither edge is a threefold level that lies clear of the other bands, so no split-off energy is given."]}, "run_times": {"this_property": ["r²SCAN+SOC single point with band energies (12 atoms, 48 k-points, with a search for the band edges over many further k-points): 19 s on 16 vCPUs (Intel Xeon)."]}}